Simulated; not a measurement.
{"formula": "BiMg2ZrO6", "space_group": "R3", "property": "piezoelectric response", "method": {"name": "r²SCAN, from the Berry phases and stresses of strained cells, the Born charges and the vibrations at Γ, at 0 K, with those charges from Berry phases, and with the electronic permittivity in HSE06, in its magnetic order", "program": "dft", "known_error": "In our tests of r²SCAN on three crystals like wurtzite, d₃₃ was 2 to 20% from the measured one, and a soft crystal's coefficients, or those whose electrons' and atoms' parts largely cancel, can be much further off; none of those tests was on a magnet."}, "notes": ["Perturbation theory here doesn't take r²SCAN with spin, so the electronic permittivity, on which k² and g rest in part, is HSE06's. In our tests HSE06's electronic permittivity was 5% below the measured one in MnO, and 7 to 25% below PBEsol+U's in four oxides.", "The coefficients are the independent ones of one domain, in Voigt's notation, with x along a and y in the plane of a and b. e is for a held strain, and d for a free crystal. Both change sign in the inverted crystal.", "The values leave out spin–orbit coupling.", "The remaining notes are on the crystal's structure and ground state.", "r²SCAN can choose the wrong magnetic order, or give one to a crystal that really has none."], "caution": "The crystal's structure or ground state is in some doubt; see the notes after the results.", "structure": {"cell": {"a": 5.389, "c": 14.334}, "sites": [["Bi", "3a", 0, 0, 0], ["Mg", "3a", 0, 0, 0.2135], ["Mg", "3a", 0, 0, 0.7162], ["Zr", "3a", 0, 0, 0.5035], ["O", "9b", 0.029, 0.6708, 0.7804], ["O", "9b", 0.0612, 0.364, 0.2777]], "relaxed_in": "r²SCAN", "starting_structure": "a calculated one from the Alexandria database"}, "values": {"largest_longitudinal_e_C_per_m2": 0.7, "largest_longitudinal_d_pC_per_N": 2.6, "largest_shear_d_pC_per_N": 6.9, "size_of_hydrostatic_d_pC_per_N": 5.4, "largest_longitudinal_g_mV_m_per_N": 14.2, "largest_thickness_coupling_k2_percent": 1.3, "largest_shear_thickness_coupling_k2_percent": 1.9, "largest_clamped_film_e31f_C_per_m2": 0.9, "largest_harvesting_figure_GPa": 4.4, "e_C_per_m2": {"e11": 0.06, "e14": -0.25, "e15": -0.47, "e22": -0.2, "e31": 0.73, "e33": 0.7}, "d_pC_per_N": {"d11": 0.3, "d14": -3.4, "d15": -6.1, "d22": -1.5, "d31": 1.4, "d33": 2.5}, "elastic_constants_GPa": {"C11": 261, "C12": 111, "C13": 78.6, "C33": 191, "C44": 77.0, "C14": 2.2, "C15": -3.1}}, "ground_state": {"method": "r²SCAN", "program": "dft", "energy_above_hull_meV_per_atom": 82, "magnetic_order": "ferromagnetic", "kind_of_order_is_decided_in_this_method": false}, "notes_on_the_results": {"notes": ["The longitudinal e is largest in size along c, at +0.70 C/m². Of that, −0.58 comes from the electrons with the atoms held, and +1.28 from the atoms' shifts, which follow the vibration at 230 cm⁻¹ (44% Zr, 34% O and 21% Mg, by kinetic energy).", "A plate's most nearly longitudinal thickness vibration has a coupling k² of up to 1.3%, with the plate's normal along c. Along it, the static permittivity with the cell held is 21.4, and the stiffness against stretching is 191 GPa. A shear thickness vibration's k² is up to 1.9%, with the normal along (x, y, z) = (0.70, 0.70, 0.09). Its motion is along (x, y, z) = (−0.30, 0.18, 0.94), with an e of 0.51 C/m² in size and a stiffness at zero field of 76.5 GPa. The static permittivity along that normal is 20.1.", "In a film that its substrate holds in the plane, the transverse coefficient e₃₁,f, which is the charge on its faces for a stretch in the plane, is up to 0.90 C/m² in size, with the film's normal along (x, y, z) = (−0.54, −0.54, 0.65). With that normal, e₃₁,f is +0.90 C/m² for a stretch along (x, y, z) = (0.03, 0.76, 0.65), against +0.37 for one across that. Of the +0.90, −0.11 comes from the electrons with the atoms held, and +1.01 from the atoms' shifts. The harvesting figure e₃₁,f²/ε is up to 4.4 GPa, with the normal along (x, y, z) = (−0.54, −0.54, 0.65), where the film's relative permittivity is 20.6.", "In size, the largest longitudinal d is 2.6 pC/N, along (x, y, z) = (0.07, 0.92, 0.38). The largest voltage coefficient g of a plate with electrodes on its faces, which is d over the free crystal's permittivity, both along its normal, is 14.2 mV m/N, along (x, y, z) = (0.07, 0.93, 0.37). The largest shear coefficient of any cut is 6.9 pC/N in size, with the field along (x, y, z) = (0.59, 0.80, 0.06), and the shear in a plane that contains the field. The hydrostatic coefficient, which is the polarisation that an equal pressure on all sides gives, is 5.4 pC/N in size. For a field along the polar axis, in whichever sense gives the larger result, the least of the three principal strain coefficients is 1.4 pC/N, so the crystal swells in every direction.", "A comparison in PBEsol, on the crystal relaxed again, gave no result. In PBEsol the crystal has no gap, so it screens a steady field completely. That relaxation, and any run in PBEsol with phonons or Berry phases, count in this record's times, but not in its values.", "The remaining notes are on the crystal's structure and ground state.", "The magnetic order is undecided, since the lowest states are too close to rank with confidence.", "The gap depends on the order: in r²SCAN and on the same k-points, another state, with opposed spins and no net moment, has a gap that is 0.19 eV wider.", "In r²SCAN, a gap as narrow as this crystal's is often half the real one, or less.", "By the formula's charges, its Bi has a partly filled s shell, so in the real crystal those ions may split into two valences, and have no moments. In our tests the lowest forms of BaBiO₃, SrBiO₃ and BiO₂ had two Bi sites and no moments."]}, "run_times": {"this_property": ["r²SCAN finite-difference Γ-point phonons with their ground state (10 atoms, 5×5×5 k-mesh, spin-polarised): 4.2 min on 16 vCPUs (Intel Xeon).", "r²SCAN single point with Berry-phase polarisation, 2 runs (10 atoms, 6×6×6 k-mesh, spin-polarised): 19 to 36 s each on 4 vCPUs (Intel Xeon).", "r²SCAN single point with Berry-phase polarisation, 24 runs (10 atoms, 6×6×6 k-mesh, spin-polarised): 7 to 32 s each on 16 vCPUs, summing to 7.6 min.", "HSE06 single point (10 atoms, 50 k-points, spin-polarised): 36 s on 16 vCPUs (Intel Xeon).", "HSE06 DFPT permittivity and Born charges with their ground state (10 atoms, 50 k-points, further k-points of its own for the field's response, spin-polarised): 4.6 min on 16 vCPUs (Intel Xeon).", "PBEsol single point (10 atoms, 98 k-points, spin-polarised): 13 s on 4 vCPUs (Intel Xeon).", "PBEsol single point (10 atoms, 9×9×9 k-mesh, spin-polarised): 24 s on 16 vCPUs (Intel Xeon).", "PBEsol relaxation (10 atoms, 7×7×7 k-mesh, spin-polarised, 5 steps): 14 s on 16 vCPUs (Intel Xeon).", "PBEsol single point with band energies, 4 runs (10 atoms, 9×9×9 k-mesh, spin-polarised): from 19 s (bands at 30 k-points) to 59 s (bands at 1,171 k-points) on 16 vCPUs (Intel Xeon), summing to 2.1 min.", "Together these used 5.3 vCPU-hours."]}}